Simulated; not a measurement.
{"material": "amorphous SiO₂/largely crystalline HfO₂ with an oxide layer of 75% Rb and 25% Nb", "family": "dipole layers between amorphous silica and largely crystalline hafnia", "design": {"dopant": "Nb", "codopant": "Rb", "share": 75}, "added_cations_1e14_per_cm2": {"Nb": 1.81, "Rb": 5.44}, "method": "Learned potentials made this structure. NEP89 quenched the two films, and PET-MAD relaxed them, and then, with every mass set to 25 u, melted the middle of the stack at 5000 K, held it at 3200 K for 4.5 ps, cooled it to 1400 K in 9 ps and then to 100 K, and relaxed it. r²SCAN at 500 eV (PAW, Γ point, dipole correction) then relaxed it for up to 12 steps, towards 0.12 eV/Å. Atoms tagged 0 stayed where the potentials put them, and those tagged 2 moved as one body. The undoped stacks' and crystalline oxides' values were calculated beforehand in the DFT code, with the same PAW files. A threshold shift is the vacuum step of a blank, which is the same stack with a layer of HfO₂, less this stack's.", "check_against_measurements": "This method missed its check: for six elements, differences between mean shifts were 0.32 V off, where 0.25 was allowed and predicting no change gives 0.44. That supports a large change's direction, and not its size. The other quantities are unchecked. No measured shift was compared for Nb. No measured shift was compared for Rb.", "limits": "There is no silicon channel, gate metal or fixed charge, and the layer was put at the interface by hand. The potentials have no explicit long-range electrostatics. PET-MAD's energies favour large dipoles more than r²SCAN's do, so it probably exaggerates differences between layers. The slab's free faces can set its gap. The melt's height is fixed by an assumed volume for each oxide, which the added thickness mostly repeats.", "note": "This is one small glass. Its step scatters from glass to glass by 0.6 to 1.2 V, depending on the layer, so only the mean of many is a prediction. A state's shares are as the DFT code divides it among the atoms, and another division would give other shares.", "zero_of_the_shifts": "The blank only adds HfO₂ to HfO₂, which should shift nothing, yet its vacuum step lies 0.26 ± 0.05 V from that of the stack with no layer, for an unknown cause. So the zero of these shifts is unsure by about that much, and those from the blank were mostly more negative than the measured ones.", "threshold_shift_of_all_cells_V": {"mean": -1.664, "standard_error": 0.115, "cells": 126, "mean_from_the_stack_with_no_layer": -1.396}, "r2SCAN": {"vacuum_step_hafnia_less_silica_eV": 2.496, "slab_gap_eV": 1.693, "highest_filled_state_shares": {"O": 0.94, "Si": 0.0, "Hf": 0.06, "Nb": 0.0, "Rb": 0.0}, "lowest_empty_state_shares": {"O": 0.71, "Si": 0.22, "Hf": 0.0, "Nb": 0.0, "Rb": 0.07}, "threshold_shift_V": -4.419, "largest_force_left_eV_per_angstrom": 0.508, "dopants": {"Nb": {"effective_coordination_number": 4.65, "oxygen_bond_angstrom": 1.908, "share_of_its_oxygens_on_Si": 0.2, "share_of_its_oxygens_on_Hf": 0.6}, "Rb": {"effective_coordination_number": 5.62, "oxygen_bond_angstrom": 2.939, "share_of_its_oxygens_on_Si": 0.52, "share_of_its_oxygens_on_Hf": 0.45}}, "Si_O_Si_bridges": 46, "oxygens_on_one_Si": 4, "O_O_bonds": 0}, "structure_from_the_learned_potentials": {"cell_angstrom": [10.5, 10.5, 29.0], "elements": "O O O O O Si O Si O O O O Si O Si O Si O Si O O O O Si O Si Si Si O Si O O O Si O Si Si O Si Si O O Si O O Si O Si O O O O O O O Si Si O O O O Si O O O O O O Si O O Si O O O O Hf O Hf Hf Hf Hf O O O O O O O Hf O O O O O O Hf O Hf Hf O O O O O O Hf O O O O Hf O Hf O O O Hf O Hf O O O O Hf O O O O O Hf Hf Hf O O Hf Hf O O Hf O Hf Hf Hf Nb Rb O Rb O Rb O Rb Rb O O Rb Nb O O O", "tags": "1110100010101001100111111110100100011111110100100011001110100000010000101121112222212122212111212212111121221121212122222211221222121111121121121111111111111111", "positions_angstrom": [[3.956, 2.096, 9.887], [2.478, 7.708, 9.757], [6.073, 5.959, 11.416], [7.817, 4.798, 7.851], [10.279, 3.755, 11.909], [1.522, 1.25, 6.1], [5.402, 3.393, 7.594], [4.64, 0.647, 6.231], [6.408, 0.068, 12.789], [2.52, 8.545, 5.28], [4.405, 4.786, 9.582], [1.077, 5.396, 6.581], [4.325, 0.627, 9.275], [9.558, 6.74, 7.812], [8.636, 4.002, 6.695], [9.461, 1.098, 9.347], [3.394, 8.304, 13.407], [3.071, 0.876, 5.986], [10.462, 2.067, 8.454], [4.289, 9.063, 12.256], [2.043, 7.93, 12.522], [7.754, 6.874, 9.69], [4.152, 1.239, 12.352], [9.975, 5.225, 11.29], [0.472, 1.154, 11.525], [2.133, 7.024, 11.184], [5.038, 10.426, 11.98], [1.106, 8.886, 5.998], [8.69, 5.936, 12.011], [4.436, 5.568, 5.599], [0.708, 10.421, 5.537], [0.758, 2.916, 9.602], [4.964, 9.688, 5.598], [10.241, 6.297, 6.393], [1.336, 2.779, 5.495], [7.763, 9.659, 12.803], [4.668, 5.212, 11.117], [8.715, 0.059, 11.818], [3.768, 2.526, 11.471], [9.969, 0.1, 10.733], [3.379, 6.033, 11.547], [9.432, 4.893, 9.792], [2.011, 4.146, 6.127], [10.381, 9.215, 10.202], [1.316, 8.785, 7.624], [4.153, 4.334, 8.079], [2.289, 3.06, 11.742], [5.995, 3.208, 6.07], [0.04, 7.7, 5.615], [4.352, 5.691, 7.22], [0.767, 6.151, 11.169], [0.609, 0.616, 18.195], [7.597, 3.036, 5.964], [9.241, 5.176, 5.725], [3.003, 10.217, 9.186], [0.819, 2.693, 11.206], [7.464, 6.798, 11.324], [9.753, 3.099, 7.436], [7.424, 8.239, 12.02], [5.626, 4.54, 5.205], [3.855, 8.33, 7.519], [4.02, 8.399, 5.889], [4.667, 7.1, 5.153], [5.421, 1.825, 5.466], [1.115, 1.322, 7.645], [5.39, 0.026, 10.359], [2.792, 3.655, 7.48], [5.012, 0.698, 7.816], [2.661, 8.774, 8.541], [3.067, 4.83, 5.085], [4.782, 3.751, 11.867], [8.626, 5.834, 8.781], [2.977, 9.179, 14.682], [5.776, 3.106, 20.081], [2.3, 2.051, 23.914], [4.023, 5.644, 18.353], [4.127, 9.489, 19.772], [5.737, 8.299, 19.739], [7.55, 8.449, 23.487], [2.298, 5.863, 22.391], [0.55, 8.45, 23.489], [0.55, 3.199, 23.489], [7.55, 6.976, 22.099], [9.431, 0.461, 20.143], [0.549, 9.701, 21.904], [2.334, 8.39, 19.925], [0.55, 1.728, 22.099], [5.801, 7.304, 23.913], [0.55, 4.45, 21.906], [5.712, 6.78, 18.57], [9.298, 9.743, 23.86], [5.691, 6.942, 16.427], [5.786, 5.56, 20.249], [0.58, 8.252, 18.05], [9.299, 2.051, 23.912], [1.565, 2.727, 15.063], [4.05, 8.449, 23.49], [7.549, 1.726, 22.098], [5.7, 1.621, 18.679], [5.799, 5.862, 22.391], [9.316, 5.541, 20.259], [2.303, 3.074, 20.125], [4.094, 2.863, 18.19], [8.35, 7.976, 17.082], [2.299, 7.302, 23.915], [0.483, 5.76, 18.3], [5.799, 0.613, 22.388], [9.3, 7.302, 23.914], [5.405, 9.542, 15.908], [2.595, 6.933, 16.376], [4.048, 4.449, 21.908], [0.507, 9.564, 19.74], [7.549, 9.7, 21.903], [2.217, 6.982, 18.466], [4.048, 9.699, 21.906], [2.279, 0.393, 20.264], [2.297, 9.744, 23.863], [2.299, 0.614, 22.389], [0.55, 6.977, 22.1], [9.3, 0.614, 22.388], [5.799, 2.053, 23.914], [5.799, 4.494, 23.865], [9.482, 8.281, 20.05], [7.389, 2.764, 18.253], [7.549, 3.198, 23.489], [4.05, 1.727, 22.1], [2.276, 5.641, 20.201], [4.049, 6.975, 22.103], [7.547, 4.45, 21.906], [2.296, 4.494, 23.866], [7.581, 4.23, 19.776], [9.3, 5.863, 22.39], [7.315, 9.389, 16.251], [5.605, 0.464, 20.243], [8.206, 9.476, 14.337], [2.367, 1.653, 18.685], [4.042, 4.232, 19.818], [9.299, 4.492, 23.862], [9.447, 3.129, 19.543], [9.095, 1.446, 18.432], [5.8, 9.744, 23.862], [0.607, 4.333, 19.767], [9.376, 7.038, 18.631], [4.05, 3.198, 23.49], [0.316, 3.368, 16.179], [3.696, 4.464, 15.608], [3.967, 0.39, 18.251], [7.411, 4.667, 15.874], [3.968, 8.233, 17.976], [0.758, 0.11, 15.246], [1.216, 3.307, 17.897], [8.403, 9.288, 8.117], [0.207, 7.324, 15.078], [7.452, 0.309, 17.611], [9.511, 2.047, 16.431], [7.378, 2.574, 10.817], [4.163, 8.006, 16.025], [10.034, 4.846, 15.483], [4.247, 7.126, 14.105], [7.544, 5.759, 18.394]]}, "structure_after_r2SCAN": {"cell_angstrom": [10.5, 10.5, 29.0], "elements": "O O O O O Si O Si O O O O Si O Si O Si O Si O O O O Si O Si Si Si O Si O O O Si O Si Si O Si Si O O Si O O Si O Si O O O O O O O Si Si O O O O Si O O O O O O Si O O Si O O O O Hf O Hf Hf Hf Hf O O O O O O O Hf O O O O O O Hf O Hf Hf O O O O O O Hf O O O O Hf O Hf O O O Hf O Hf O O O O Hf O O O O O Hf Hf Hf O O Hf Hf O O Hf O Hf Hf Hf Nb Rb O Rb O Rb O Rb Rb O O Rb Nb O O O", "tags": "1110100010101001100111111110100100011111110100100011001110100000010000101121112222212122212111212212111121221121212122222211221222121111121121121111111111111111", "positions_angstrom": [[3.933, 2.09, 9.875], [2.475, 7.652, 9.689], [5.932, 6.008, 11.384], [7.817, 4.798, 7.851], [10.304, 3.781, 11.898], [1.522, 1.25, 6.1], [5.402, 3.393, 7.594], [4.64, 0.647, 6.231], [6.438, -0.036, 12.78], [2.52, 8.545, 5.28], [4.36, 4.78, 9.575], [1.077, 5.396, 6.581], [4.353, 0.642, 9.285], [9.558, 6.74, 7.812], [8.636, 4.002, 6.695], [9.487, 1.042, 9.256], [3.441, 8.34, 13.198], [3.071, 0.876, 5.986], [10.462, 2.067, 8.454], [4.325, 9.029, 11.988], [2.029, 8.037, 12.398], [7.706, 6.816, 9.693], [4.258, 1.226, 12.318], [9.921, 5.227, 11.281], [0.308, 1.184, 11.562], [2.036, 7.051, 11.138], [5.104, 10.401, 11.904], [1.106, 8.886, 5.998], [8.538, 5.764, 12.001], [4.436, 5.568, 5.599], [0.708, 10.421, 5.537], [0.751, 2.892, 9.612], [4.964, 9.688, 5.598], [10.241, 6.297, 6.393], [1.336, 2.779, 5.495], [7.822, 9.593, 12.674], [4.553, 5.21, 11.121], [8.57, -0.04, 11.507], [3.79, 2.504, 11.468], [9.964, 0.093, 10.626], [3.192, 5.941, 11.476], [9.481, 4.917, 9.759], [2.011, 4.146, 6.127], [10.574, 9.233, 10.197], [1.316, 8.785, 7.624], [4.153, 4.334, 8.079], [2.292, 2.965, 11.748], [5.995, 3.208, 6.07], [0.04, 7.7, 5.615], [4.352, 5.691, 7.22], [0.618, 6.273, 11.218], [0.489, 0.778, 17.959], [7.597, 3.036, 5.964], [9.241, 5.176, 5.725], [3.05, 10.199, 9.193], [0.808, 2.679, 11.221], [7.378, 6.705, 11.316], [9.753, 3.099, 7.436], [7.434, 8.142, 12.006], [5.626, 4.54, 5.205], [3.855, 8.33, 7.519], [4.02, 8.399, 5.889], [4.667, 7.1, 5.153], [5.421, 1.825, 5.466], [1.115, 1.322, 7.645], [5.481, 0.053, 10.293], [2.792, 3.655, 7.48], [5.012, 0.698, 7.816], [2.661, 8.774, 8.541], [3.067, 4.83, 5.085], [4.734, 3.767, 11.877], [8.626, 5.834, 8.781], [3.227, 9.311, 14.442], [5.674, 3.28, 19.831], [2.182, 2.231, 23.665], [3.851, 5.822, 18.175], [4.036, 9.672, 19.536], [5.61, 8.461, 19.487], [7.431, 8.629, 23.238], [2.18, 6.043, 22.143], [0.431, 8.63, 23.241], [0.432, 3.379, 23.24], [7.432, 7.156, 21.85], [9.312, 0.621, 19.893], [0.43, 9.881, 21.656], [2.24, 8.571, 19.628], [0.432, 1.908, 21.85], [5.682, 7.484, 23.664], [0.432, 4.63, 21.658], [5.591, 6.918, 18.357], [9.179, 9.923, 23.611], [5.407, 6.671, 16.208], [5.67, 5.718, 19.985], [0.455, 8.425, 17.787], [9.18, 2.231, 23.664], [1.386, 2.4, 14.676], [3.932, 8.629, 23.241], [7.43, 1.906, 21.85], [5.605, 1.799, 18.446], [5.68, 6.042, 22.142], [9.207, 5.725, 19.995], [2.138, 3.266, 19.79], [3.979, 3.04, 17.946], [8.267, 8.139, 16.819], [2.181, 7.482, 23.666], [0.359, 5.912, 18.004], [5.68, 0.793, 22.14], [9.181, 7.482, 23.666], [5.707, 9.298, 15.626], [2.454, 7.076, 16.089], [3.929, 4.629, 21.659], [0.409, 9.728, 19.514], [7.43, 9.88, 21.654], [2.099, 7.136, 18.223], [3.929, 9.879, 21.657], [2.179, 0.574, 19.997], [2.178, 9.924, 23.614], [2.18, 0.794, 22.141], [0.431, 7.157, 21.851], [9.181, 0.794, 22.139], [5.681, 2.233, 23.665], [5.68, 4.674, 23.616], [9.382, 8.462, 19.814], [7.296, 2.998, 17.975], [7.431, 3.378, 23.241], [3.931, 1.907, 21.851], [2.104, 5.828, 19.948], [3.931, 7.155, 21.854], [7.429, 4.63, 21.657], [2.178, 4.674, 23.617], [7.461, 4.415, 19.547], [9.181, 6.043, 22.141], [7.486, 9.703, 16.075], [5.466, 0.643, 19.99], [8.463, 9.609, 14.129], [2.262, 1.805, 18.42], [3.917, 4.385, 19.595], [9.18, 4.672, 23.614], [9.336, 3.298, 19.328], [8.98, 1.619, 18.26], [5.681, 9.924, 23.613], [0.47, 4.524, 19.533], [9.267, 7.205, 18.424], [3.931, 3.378, 23.242], [0.158, 3.102, 15.775], [3.427, 4.506, 15.582], [3.865, 0.552, 17.96], [7.3, 4.76, 15.728], [3.903, 8.393, 17.658], [0.929, -0.275, 15.447], [1.028, 3.378, 17.448], [7.799, 9.429, 8.578], [-0.035, 7.097, 14.977], [7.272, 0.516, 17.546], [9.276, 1.827, 16.048], [8.085, 2.48, 13.371], [4.147, 7.971, 15.8], [9.864, 4.522, 14.949], [4.193, 7.086, 13.831], [7.444, 5.96, 18.155]]}, "run_times": ["melt and quench of 2 cells with the learned potential PET-MAD, 64 runs (160 atoms): 2,134 to 6,205 s each on 4 vCPUs (AMD EPYC, Intel Xeon).", "r²SCAN relaxation, 126 runs (160 atoms): 122 to 906 s each on 16 vCPUs (AMD EPYC, Intel Xeon).", "HSE06 single point, 4 runs (160 atoms): 405 to 897 s each on 16 vCPUs (AMD EPYC, Intel Xeon)."]}